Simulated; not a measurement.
{"formula": "BaGe2", "space_group": "I4_1/amd", "property": "relaxed structure and ground state", "method": {"name": "PBEsol", "program": "dft", "in_general": "The crystal is relaxed with density functional theory in a plane-wave PAW code, using PBEsol, a GGA functional, with spin. DFT starts from a learned potential's guess (PET-MAD or PET-OMat) where that lies near the starting structure, and from the starting structure too where the guess goes far. A few collinear magnetic orders are tried wherever a moment survives, and the relaxation keeps the starting symmetry unless such an order lowers it. All this is at 0 K, for perfectly ordered crystals, without zero-point energy, spin–orbit coupling, a Hubbard U or long-range dispersion forces."}, "structure": {"origin_choice": 2, "cell": {"a": 4.718, "c": 14.604}, "sites": [["Ba", "4a", 0, 0.75, 0.125], ["Ge", "8e", 0, 0.25, 0.2912]], "relaxed_in": "PBEsol", "starting_structure": "a measured one from the Crystallography Open Database", "before_relaxation": {"space_group": "I4_1/amd", "origin_choice": 2, "cell": {"a": 4.769, "c": 14.737}, "sites": [["Ba", "4a", 0, 0.75, 0.125], ["Ge", "8e", 0, 0.25, 0.2918]]}}, "values": {"volume_Å3_per_atom": 27.1, "density_g_per_cm3": 5.77, "formation_energy_eV_per_atom": -0.566, "band_gap_eV": 0.0, "magnetic_order": "none"}, "measured": ["Measured at an unlisted temperature: a = 4.769 Å and c = 14.737 Å (Zeitschrift für Naturforschung B 35, 397, 1980; COD 7221343). That crystal was made under high pressure. The relaxed volume is 3.0% smaller. In the measured cell, the relaxed fractional coordinates put every atom within 0.01 Å of its measured place."], "notes_on_the_results": {"notes": ["Relaxed BaGe₂: space group I4_1/amd, 6 atoms in the primitive cell, 27.10 Å³ per atom, 5.77 g/cm³", "Neighbours: Ba has 12 Ge (4 at 3.38 and 8 at 3.55 Å). Ge has 3 Ge (1 at 2.45 and 2 at 2.65 Å) and 6 Ba (2 at 3.38 and 4 at 3.55 Å).", "Formation energy: −0.566 eV per atom, from bcc Ba (space group Im-3m) and Ge (space group Fd-3m).", "Magnetism: no moments survive from a start with parallel spins.", "Band gap (PBEsol): none, so it is a metal. The density of states at the Fermi level, averaged over about 0.1 eV, is 0.37 per eV per atom."]}, "run_times": {"this_calculation": ["PBEsol single point, 4 runs (6 atoms): from 4 s (243 k-points, light settings) to 7 s (576 k-points) on 4 vCPUs (AMD EPYC), summing to 22 s.", "PBEsol relaxation (6 atoms, 243 k-points, 6 steps): 9 s on 4 vCPUs (AMD EPYC).", "PBEsol single point with band energies (6 atoms, 288 k-points, bands at 128 k-points): 10 s on 4 vCPUs (AMD EPYC).", "Together these used 2.7 vCPU-minutes."]}}